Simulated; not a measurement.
{"formula": "KTlAgI3", "space_group": "P2_1/m", "property": "relaxed structure and formation energy", "method": {"name": "r²SCAN+rVV10", "program": "our DFT code"}, "notes": ["The values with spin–orbit coupling rest on a further run, with no atom moved. All the others leave it out. In our tests on six compounds, our DFT code and VASP differed by 0.01 eV per atom on average in the coupling's effect on the formation energy.", "The hull is built from a list of measured and predicted phases of these elements, in the same method. Most of those were relaxed by a learned potential and then loosely by DFT, which in a few left the potential's cell as it was.", "In our tests the cohesive energies of 22 transition metals missed by 0.4 eV per atom on average, and a compound carries its elements' errors in proportion.", "Without spin–orbit coupling, which lowers free atoms of Tl, Pb, Bi and Po, the cohesive energy is too high.", "A label such as I1 counts that element's sites, in the structure's order.", "The formation energy is relative to bcc K, hcp Tl, fcc Ag and solid I₂.", "Our list of phases has no other structure of this formula, so none was compared.", "r²SCAN+rVV10 puts Cu's and Ag's filled d levels too high, so such a compound's gap is typically 1 to 2 eV too narrow, and can close.", "With spin–orbit coupling a gap in r²SCAN+rVV10 is usually too narrow, so it needn't be nearer the real one than the gap without."], "values": {"formation_energy_eV_per_atom": -0.872, "energy_above_hull_meV_per_atom": 33, "cohesive_energy_eV_per_atom": 2.67, "band_gap_eV": 2.83, "gap_is_direct": false, "least_direct_gap_eV": 2.89, "density_g_per_cm3": 5.13, "volume_Å3_per_atom": 39.5, "magnetic_order": "none", "formation_energy_with_spin_orbit_eV_per_atom": -0.834, "band_gap_with_spin_orbit_eV": 2.62, "least_direct_gap_with_spin_orbit_eV": 2.62, "dimensions_of_bonding": 3, "is_polar": false, "nearest_neighbours_Å": {"Ag–I": 2.86, "Tl–I": 3.41, "K–I": 3.42}, "neighbours": {"K": "6 I (3 at 3.42, 2 at 3.45 and 1 at 3.46 Å) [KI₆ octahedron, angles 84 to 96°]", "Tl": "7 I at 3.41 to 3.77 Å", "Ag": "4 I (1 at 2.86, 1 at 2.87 and 2 at 2.91 Å) and 2 Ag at 3.03 Å [AgI₄ tetrahedron, angles 101 to 117°]", "I1": "2 Tl at 3.41 Å and 3 K at 3.42 Å", "I2": "3 Ag (1 at 2.87 and 2 at 2.91 Å), 1 K at 3.46 Å and 2 Tl at 3.77 Å", "I3": "1 Ag at 2.86 Å, 2 K at 3.45 Å and 3 Tl (1 at 3.55 and 2 at 3.58 Å)"}, "lowest_mixture_of_other_formulas": [{"formula": "TlAgI2", "space_group": "I4/mcm", "share_of_atoms": 0.667, "formation_energy_eV_per_atom": -0.512, "structure_is_from": "the Materials Project"}, {"formula": "KI", "space_group": "Fm-3m", "share_of_atoms": 0.333, "formation_energy_eV_per_atom": -1.693, "structure_is_from": "the Materials Project"}], "energy_above_that_mixture_meV_per_atom": 33}, "structure": {"cell": {"a": 10.193, "b": 4.61, "c": 10.294, "beta": 101.47}, "sites": [["K", "2e", 0.157, 0.25, 0.1542], ["Tl", "2e", 0.6783, 0.25, 0.2138], ["Ag", "2e", 0.5711, 0.25, 0.5803], ["I", "2e", 0.0832, 0.25, 0.8152], ["I", "2e", 0.2852, 0.25, 0.4919], ["I", "2e", 0.5944, 0.25, 0.862]], "relaxed_in": "r²SCAN+rVV10", "before_relaxation": {"source": "a calculated one from the Alexandria database", "space_group": "P2_1/m", "cell": {"a": 10.483, "b": 4.716, "c": 10.663, "beta": 100.18}, "sites": [["K", "2e", 0.1538, 0.25, 0.1644], ["Tl", "2e", 0.6752, 0.25, 0.1921], ["Ag", "2e", 0.575, 0.25, 0.5796], ["I", "2e", 0.0924, 0.25, 0.831], ["I", "2e", 0.2942, 0.25, 0.4973], ["I", "2e", 0.5972, 0.25, 0.8535]]}}, "notes_on_the_results": {"notes": ["DFT reaches this structure both by itself and after a learned potential has taken the relaxation's first steps. No distortion of lower symmetry was looked for, except any that an order of spins or orbitals brings, so the crystal may be unstable against one.", "Through its 7 I, Tl shares faces with 2 Tl, edges with 2 Tl and 3 Ag, and corners with 3 Ag. Through its 4 I, Ag shares edges with 3 Tl and 2 Ag, and corners with 3 Tl and 2 Ag (Ag–I–Ag 105°). That count leaves out K.", "No moments survive from a start with parallel spins.", "The band gap is indirect, from a point near k = (0.5, 0.11, −0.47) to the zone-boundary point k = (0.5, 0, −0.5). At their nearest, the two edges' k-points lie 0.15 Å⁻¹ apart. The least direct gap lies at a point near k = (0.46, 0.02, −0.49). Here k is in the reciprocal axes of the conventional cell."], "on_the_method": {"known_error": "On compounds with a large volume per atom in our tests, it missed measured formation enthalpies by 0.06 eV per atom and volumes by 1.7% on average. Its competing phases and elements may have used any of our builds. Put on one zero, their energies agreed within 0.13 meV per atom in nine of ten, but about one magnetic run in fifty ended in another state."}}, "run_times": {"relaxation_and_ground_state": ["The learned potential PET-MAD, first guess at the structure, which DFT may not use (12 atoms): 23 s on 4 vCPUs (AMD EPYC).", "Our DFT code, r²SCAN+rVV10 single point, 3 runs (12 atoms): from 15 s (16 k-points) to 33 s (24 k-points, spin-polarised) on 4 vCPUs (Intel Xeon), summing to 76 s.", "Our DFT code, r²SCAN+rVV10 relaxation, 3 runs (12 atoms): from 12 s (16 k-points, 4 steps) to 15 s (80 k-points, 2 steps) on 16 vCPUs (Intel Xeon), summing to 41 s.", "Our DFT code, r²SCAN+rVV10 relaxation (12 atoms, 12 k-points, 6 steps): 43 s on 4 vCPUs (Intel Xeon).", "Our DFT code, r²SCAN+rVV10 single point with band energies, 3 runs (12 atoms, 24 k-points): from 10 s (bands at 38 k-points) to 15 s (bands at 58 k-points) on 16 vCPUs (Intel Xeon), summing to 38 s.", "Our DFT code, r²SCAN+rVV10+SOC single point with band energies, 2 runs (12 atoms, 16 k-points): 14 s (bands at 16 k-points) and 45 s (with a search for the band edges over many further k-points) on 16 vCPUs (Intel Xeon).", "Together these used 46 vCPU-minutes."]}}